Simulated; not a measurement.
{"formula": "Ag3Cd4", "space_group": "Immm", "property": "Bader charges", "method": {"name": "r²SCAN, with Bader's analysis of the density", "program": "our DFT code", "known_error": "In our tests on over 100 crystals, our DFT code's and VASP's mean charges of an element differed by 0.01 e in the median, and by about 0.3 e at most, in perchlorates, where our DFT code's match a calculation with all the electrons."}, "notes": ["Sites are numbered by element in the order of the structure's list, and are given only where an element's atoms differ by 0.05 e or more.", "A Bader charge is not an oxidation state: in a salt it's usually smaller, and in an alloy it also counts how the atoms share the space.", "Our own script averages the atoms' charges, and gives any maximum of the density on a bond between two like atoms of a non-metal or metalloid to those atoms.", "Electrons between the atoms, as in an electride, count as an atom's unless the density has a maximum there."], "values": {"mean_charges_e": {"Ag": -0.24, "Cd": 0.18}, "charges_of_unlike_sites_e": {"Cd1": 0.12, "Cd2": 0.24}, "mean_basin_volumes_Å3": {"Ag": 19.3, "Cd": 18.8}}, "structure": {"cell": {"a": 3.207, "b": 3.683, "c": 22.577}, "sites": [["Ag", "2a", 0, 0, 0], ["Ag", "4i", 0, 0, 0.1404], ["Cd", "4i", 0, 0, 0.2894], ["Cd", "4i", 0, 0, 0.4299]], "relaxed_in": "r²SCAN", "starting_structure": "a calculated one from the Alexandria database"}, "ground_state": {"method": "r²SCAN", "program": "our DFT code", "energy_above_hull_meV_per_atom": 15, "magnetic_order": "none"}, "run_times": {"this_property": ["Our DFT code, r²SCAN single point with Bader charges (7 atoms, 800 k-points): 52 s on 4 vCPUs (Intel Xeon)."]}}